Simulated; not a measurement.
{"formula": "Rb2Ce2S5", "space_group": "Cmce", "property": "band gap", "method": {"name": "HSE06, without phonons or spin–orbit coupling, but for the values that name the coupling", "program": "dft", "known_error": "In our three tests on gaps that end in an empty f level, HSE06 without spin–orbit coupling lay 0 to 1.1 eV above the measured optical gap."}, "notes": ["The change that spin–orbit coupling makes to the gap is from HSE06 made self-consistent with it.", "Coordinates of k are in the reciprocal axes of the conventional cell.", "The remaining notes are on the crystal's structure and ground state.", "r²SCAN leaves the 4f electron of trivalent Ce at the Fermi level, which can make an insulator a metal. A partly filled 4f shell has several states in r²SCAN, and a calculation can end in one that is up to 0.1 eV per atom above the lowest."], "caution": "The crystal's structure or ground state is in some doubt; see the notes after the results.", "structure": {"cell": {"a": 15.874, "b": 7.718, "c": 7.724}, "sites": [["Rb", "8d", 0.2073, 0, 0], ["Ce", "8f", 0, 0.1657, 0.3347], ["S", "4a", 0, 0, 0], ["S", "16g", 0.1086, 0.1444, 0.6442]], "relaxed_in": "r²SCAN+rVV10", "starting_structure": "a calculated one from the Alexandria database"}, "values": {"band_gap_eV": 1.46, "gap_type": "direct", "valence_top_at": "Γ", "conduction_bottom_at": "Γ", "least_direct_gap_eV": 1.46, "band_gap_with_spin_orbit_eV": 1.3, "least_direct_gap_with_spin_orbit_eV": 1.3}, "ground_state": {"method": "r²SCAN+rVV10", "program": "dft", "energy_above_hull_meV_per_atom": 34, "band_gap_eV": 0.71, "magnetic_order": "none"}, "notes_on_the_results": {"notes": ["The conduction bands are as low at the zone-boundary point k = (1, 0, 0), to within 0.01 eV.", "The remaining notes are on the crystal's structure and ground state.", "Its Ce comes out tetravalent, with no moment, which is doubtful in a compound without N, O, F or Cl: in our tests Ce was trivalent in all 30 such compounds that had a gap and a measured structure, though most of their formulas ask for that. So the real crystal, if it exists, may have moments on Ce, and then a narrower gap or none, whatever the method's usual error."]}, "run_times": {"this_property": ["HSE06 single point with band energies (18 atoms, 36 k-points, bands at 3 k-points): 79 s on 32 vCPUs (AMD EPYC).", "HSE06 single point with band energies (18 atoms, 3×3×3 k-mesh, bands at 5 k-points): 4.2 min on 16 vCPUs (Intel Xeon).", "r²SCAN+SOC single point with band energies (18 atoms, 36 k-points, with a search for the band edges over many further k-points): 13 s on 16 vCPUs (AMD EPYC).", "HSE06+SOC single point with band energies (18 atoms, 3×3×3 k-mesh, bands at 1 k-point): 17 min on 16 vCPUs (AMD EPYC).", "r²SCAN single point, 2 runs (18 atoms): 15 s (3×3×3 k-mesh) and 59 s (90 k-points) on 4 vCPUs.", "r²SCAN single point with band energies (18 atoms, 48 k-points, bands at 77 k-points): 4 s on one H100 GPU.", "r²SCAN single point with band energies (18 atoms, 48 k-points, bands at 9 k-points): 9 s on 16 vCPUs (AMD EPYC).", "Together these used 6.6 vCPU-hours and 4 s of an H100."]}}